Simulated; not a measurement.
{"formula": "SrN2", "space_group": "I4/mmm", "property": "Raman spectrum", "method": {"name": "harmonic modes at Γ, from force constants by displacements in r²SCAN", "program": "The DFT code, with our own scripts for the modes and their symmetries", "known_error": "In our tests on 8 metals, half of 23 measured Raman lines were met within 2.1%, but three were 13 to 15% off."}, "notes": ["Only a few kinds of bond are examined in naming a mode's motion, so it may also stretch others.", "The lines' areas aren't calculated.", "Scattering by magnons is left out.", "The k-points can move a metal's low modes far: in our tests a denser mesh raised one by half in one metal, and made a large imaginary one real in another.", "The remaining notes are on the crystal's structure and ground state.", "The measured crystal that matches it was made under high pressure, and may be only metastable at normal pressure.", "r²SCAN makes azides too stable beside N₂. So an azide can seem stable though the real one would release energy by giving off N₂."], "caution": "Some of these results are doubtful; see the notes after them.", "values": {"lines_allowed_by_symmetry": 2, "strongest_line_cm-1": null, "strongest_line_percent_of_area": null, "strongest_line_efficiency_1e-9_per_cm_per_sr": null, "total_efficiency_1e-9_per_cm_per_sr": null, "lines": [{"frequency_cm-1": 288, "symmetry": "Eg", "kinetic_energy_and_motion": "N 100%; turns N₂ groups"}, {"frequency_cm-1": 1513, "symmetry": "A1g", "kinetic_energy_and_motion": "N 100%; stretches N–N"}], "optical_modes_by_where_symmetry_allows_them": {"Raman": "A1g + Eg", "infrared": "A2u + Eu"}}, "structure": {"cell": {"a": 3.832, "c": 6.302}, "sites": [["Sr", "2a", 0, 0, 0], ["N", "4e", 0, 0, 0.4001]], "relaxed_in": "r²SCAN", "starting_structure": "a measured one from the Crystallography Open Database"}, "ground_state": {"method": "r²SCAN", "program": "dft", "energy_above_hull_meV_per_atom": 0, "magnetic_order": "antiferromagnetic"}, "notes_on_the_results": {"notes": ["In r²SCAN the crystal has no gap, so any laser would be in resonance.", "A separate calculation of its harmonic spectrum, by frozen waves, found no imaginary mode at its own wavevectors.", "The remaining notes are on the crystal's structure and ground state.", "Only some starts reach its moments, and DFT often gives such a metal moments that the real one lacks, so this one's may not be real.", "The ground state's bands, in r²SCAN, touch or overlap only slightly, and that functional can close a real gap."]}, "run_times": {"this_property": ["r²SCAN finite-difference Γ-point phonons with their ground state (6 atoms, 968 k-points, spin-polarised): 87 s on 16 vCPUs (AMD EPYC)."]}}